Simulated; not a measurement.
{"material": "amorphous Sn₃₉Zn₃₀In₁₆Ge₁₅ oxide", "family": "amorphous oxide semiconductors", "design": {"base": "Sn", "second": "Zn", "second_percent": 30, "third": "Ge", "third_percent": 15, "fourth": "In", "fourth_percent": 16}, "nominal_atomic_percent": {"Ge": 5.73, "In": 6.11, "O": 61.83, "Sn": 14.89, "Zn": 11.45}, "method": "One cell of this glass, which learned potentials quenched from the melt and DFT then relaxed. One cell's values scatter about the glass's. Springs kept the hot anions from pairing. So fast a quench leaves more disorder than a real glass has, and the composition may really crystallise or unmix. VASP then calculated the cells in r²SCAN+rVV10 at one k-point, without spin. A cell counts as relaxed if no force is over 0.15 eV/Å. A learned potential proposes how the ions follow a strain or a field, and directions in which it slides are pinned. That can leave one cell's modulus a fifth too high. The moduli are Voigt's averages, an upper bound. Neighbours are counted within 1.32 times the cation's usual distance to its three nearest anions, and their means are over the cations. The mean bond length averages each kind of bond's median. The formation energy is from the elements' crystals and molecules, whose runs had their own cutoff and k-meshes, with no correction. The electrons' responses are plain r²SCAN's. ε∞ is from our DFT code, by perturbation theory on a 3×3×3 mesh, with the cells as VASP had relaxed them. The ions' part of κ is VASP's, with Born charges from a finite field at one k-point. The spectrum is VASP's, of independent electrons on a 3×3×3 mesh, with the empty bands raised by HSE06's shift. Tauc's line is fitted where α is 30,000 to 200,000 per cm, and no gap is given where it ends well below the cells' lowest transitions. The index is at 633 nm, from our DFT code's ε∞, with that spectrum's dispersion.", "check_against_measurements": {"summary": "Against measurements on dense films and bulk glasses of oxides and oxynitrides, this method's mean error, and its root-mean-square error in a change, were: density 1% low and 5% (45 cases); Young's modulus 18% low and 21% (29 cases); index 1% high and 3% (34 cases); dielectric constant κ 3% low and 37% (76 cases); Tauc gap 13% low and 23% (31 cases, and 1 with no value). Over amorphous materials of all sorts, they were 1% high and 2% for 50 bond lengths, and 1% high and 13% for 53 coordination numbers. No formation energy or thermal conductivity was compared. Those cases had ε∞ from VASP's finite field at one k-point, so the index and κ with our DFT code's ε∞ haven't been compared with measurements.", "properties": {"density": {"bar": "met", "least_change_taken_as_resolved": "12%"}, "Young's modulus": {"bar": "missed, with an error in a change of 21% (23% among films), against a bar of 11% and 64% for predicting no change", "least_change_taken_as_resolved": "26%"}, "refractive index": {"bar": "missed, with an error in a change of 4.1% among films, against a bar of 3.5% and 19% for predicting no change", "least_change_taken_as_resolved": "7%"}, "dielectric constant κ": {"bar": "missed, with an error in a change of 37% (45% among films), against a bar of 15% and 90% for predicting no change", "least_change_taken_as_resolved": "57%"}, "mean bond length": {"bar": "missed, with an error in a change of 2.7% among films, against a bar of 2% and 22% for predicting no change", "least_change_taken_as_resolved": "4%"}, "mean coordination number": {"bar": "missed, with an error in a change of 13% (15% among films), against a bar of 10% and 69% for predicting no change", "least_change_taken_as_resolved": "17%"}}}, "atoms_in_the_cell": {"Ge": 6, "In": 6, "O": 63, "Sn": 15, "Zn": 12}, "density_g_per_cm3": 5.854, "youngs_modulus_gpa": 98.345, "mean_coordination": 5.077, "mean_bond_length_angstrom": 2.013, "formation_energy_ev_per_atom": -1.705, "static_dielectric_constant": 11.761, "refractive_index": 2.045, "bulk_modulus_gpa": 82.796, "shear_modulus_gpa": 37.766, "electronic_dielectric_constant": 3.982, "hse06_gap_between_levels_at_gamma_ev": 2.448, "failures": [], "structure_from_the_learned_potential": {"cubic_cell_side_angstrom": 11.026, "positions_angstrom": {"Ge": [[7.601, 2.622, 6.799], [4.267, 10.882, 5.987], [3.406, 6.61, 7.983], [3.49, 0.382, 0.687], [1.042, 1.119, 2.587], [3.033, 5.699, 0.562]], "In": [[5.282, 2.445, 4.861], [8.979, 2.13, 3.337], [2.974, 7.995, 4.695], [0.067, 7.029, 3.582], [1.665, 3.967, 9.434], [10.253, 3.143, 0.575]], "O": [[1.683, 4.649, 0.335], [7.381, 7.139, 3.147], [4.439, 8.149, 3.3], [9.789, 5.404, 3.596], [6.473, 8.225, 9.385], [0.525, 7.89, 9.592], [8.615, 3.699, 1.936], [1.914, 6.137, 4.381], [7.508, 10.044, 1.783], [6.834, 10.844, 10.082], [8.876, 1.32, 0.938], [0.052, 10.709, 2.349], [1.236, 8.749, 3.797], [2.117, 5.437, 8.057], [8.226, 9.029, 6.682], [5.954, 2.678, 0.113], [0.522, 3.843, 5.659], [3.288, 3.127, 4.585], [3.985, 0.785, 10.121], [9.69, 5.16, 10.993], [1.262, 0.857, 4.356], [3.464, 3.024, 8.907], [5.877, 7.705, 5.939], [6.838, 4.98, 9.486], [7.943, 6.153, 5.7], [9.379, 0.398, 4.46], [1.085, 1.679, 7.465], [9.24, 6.879, 8.788], [5.516, 7.834, 0.878], [9.208, 9.373, 10.795], [8.54, 3.151, 5.103], [10.289, 7.087, 1.615], [2.566, 7.389, 0.644], [5.25, 10.298, 7.309], [6.591, 5.228, 1.613], [3.528, 1.358, 6.617], [3.833, 5.435, 2.089], [6.466, 2.202, 8.59], [2.934, 9.858, 5.655], [3.705, 7.783, 9.208], [4.316, 5.337, 10.393], [8.513, 4.125, 7.331], [4.689, 0.445, 4.36], [2.502, 1.469, 1.665], [10.972, 9.533, 6.423], [9.575, 8.503, 4.125], [11.017, 2.508, 2.462], [8.929, 1.411, 7.387], [2.141, 10.233, 8.749], [4.846, 5.645, 7.69], [6.894, 9.909, 4.565], [6.758, 1.288, 5.986], [2.526, 9.923, 0.647], [7.997, 7.094, 0.319], [10.766, 4.216, 8.496], [8.912, 2.852, 9.784], [6.616, 1.903, 3.122], [4.8, 10.697, 1.615], [0.511, 2.195, 10.126], [5.122, 5.376, 4.298], [10.588, 6.468, 6.082], [6.11, 3.702, 6.318], [2.594, 7.5, 6.694]], "Sn": [[8.855, 4.944, 9.144], [7.517, 1.606, 10.475], [5.251, 3.721, 9.429], [8.601, 5.83, 1.899], [6.019, 5.701, 6.057], [10.857, 10.047, 4.463], [5.522, 6.575, 2.612], [10.418, 2.24, 8.396], [2.191, 8.744, 10.081], [1.82, 2.295, 5.688], [9.55, 4.83, 5.54], [9.938, 7.472, 10.661], [7.161, 9.013, 0.059], [7.734, 8.107, 4.874], [6.192, 10.89, 3.036]], "Zn": [[6.608, 3.367, 1.79], [9.881, 7.974, 7.199], [3.174, 4.844, 3.815], [1.294, 5.65, 6.291], [5.451, 0.375, 8.833], [2.69, 1.106, 8.595], [6.446, 8.696, 7.576], [3.844, 8.705, 1.55], [1.691, 9.415, 7.114], [5.975, 6.576, 10.295], [9.46, 10.505, 1.303], [8.154, 10.91, 5.96]]}}, "structure_relaxed_by_dft": {"cubic_cell_side_angstrom": 11.004, "positions_angstrom": {"Ge": [[7.564, 2.604, 6.799], [4.27, 10.864, 5.966], [3.411, 6.608, 7.995], [3.497, 0.401, 0.672], [1.054, 1.13, 2.579], [3.005, 5.685, 0.559]], "In": [[5.273, 2.446, 4.835], [8.946, 2.122, 3.318], [2.982, 7.982, 4.693], [0.071, 7.009, 3.589], [1.657, 3.942, 9.409], [10.253, 3.153, 0.579]], "O": [[1.652, 4.624, 0.339], [7.366, 7.111, 3.153], [4.437, 8.157, 3.293], [9.759, 5.388, 3.598], [6.466, 8.199, 9.369], [0.522, 7.873, 9.57], [8.592, 3.705, 1.913], [1.913, 6.133, 4.383], [7.505, 10.024, 1.777], [6.837, 10.827, 10.054], [8.859, 1.323, 0.963], [0.066, 10.694, 2.337], [1.244, 8.732, 3.787], [2.106, 5.446, 8.077], [8.207, 9.01, 6.68], [5.918, 2.674, 0.102], [0.531, 3.836, 5.645], [3.278, 3.109, 4.556], [3.991, 0.777, 10.075], [9.694, 5.164, 10.956], [1.267, 0.855, 4.348], [3.453, 3.021, 8.858], [5.846, 7.683, 5.924], [6.831, 4.967, 9.474], [7.927, 6.128, 5.696], [9.369, 0.404, 4.459], [1.078, 1.666, 7.446], [9.228, 6.867, 8.765], [5.496, 7.831, 0.88], [9.207, 9.355, 10.762], [8.515, 3.13, 5.094], [10.277, 7.073, 1.62], [2.539, 7.379, 0.641], [5.243, 10.266, 7.291], [6.564, 5.228, 1.592], [3.534, 1.362, 6.605], [3.813, 5.43, 2.086], [6.468, 2.21, 8.557], [2.927, 9.845, 5.641], [3.712, 7.804, 9.203], [4.286, 5.324, 10.363], [8.488, 4.109, 7.318], [4.673, 0.442, 4.329], [2.519, 1.495, 1.661], [10.956, 9.511, 6.409], [9.56, 8.487, 4.114], [11.001, 2.52, 2.466], [8.897, 1.384, 7.383], [2.099, 10.222, 8.743], [4.839, 5.621, 7.686], [6.877, 9.879, 4.553], [6.723, 1.271, 5.969], [2.509, 9.93, 0.646], [7.981, 7.082, 0.326], [10.744, 4.181, 8.467], [8.897, 2.845, 9.781], [6.606, 1.897, 3.101], [4.813, 10.68, 1.581], [0.512, 2.161, 10.115], [5.105, 5.366, 4.285], [10.57, 6.451, 6.072], [6.081, 3.692, 6.307], [2.602, 7.489, 6.692]], "Sn": [[8.842, 4.933, 9.119], [7.501, 1.61, 10.477], [5.235, 3.723, 9.385], [8.58, 5.823, 1.908], [6.003, 5.684, 6.043], [10.847, 10.03, 4.451], [5.502, 6.571, 2.603], [10.391, 2.203, 8.391], [2.177, 8.739, 10.067], [1.826, 2.286, 5.682], [9.537, 4.804, 5.538], [9.922, 7.445, 10.646], [7.152, 8.999, 0.054], [7.726, 8.086, 4.875], [6.179, 10.86, 3.027]], "Zn": [[6.579, 3.369, 1.777], [9.868, 7.966, 7.194], [3.15, 4.83, 3.806], [1.302, 5.651, 6.3], [5.466, 0.388, 8.787], [2.68, 1.099, 8.576], [6.427, 8.671, 7.566], [3.818, 8.704, 1.549], [1.698, 9.383, 7.101], [5.968, 6.552, 10.305], [9.456, 10.478, 1.3], [8.144, 10.889, 5.956]]}}, "run_times": ["r²SCAN response to a field in our DFT code, 4 runs (99 to 102 atoms): 27 to 35 s each on one H100."]}